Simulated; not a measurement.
{"formula": "LaPdF6", "space_group": "Fm-3m", "property": "refractive index and optical absorption", "method": {"name": "r²SCAN by independent particles, moved to HSE06's gap, without excitons, local fields, phonons or spin–orbit coupling", "program": "dft", "known_error": "We have no test on magnets, and in our tests on 54 other crystals with direct gaps over 1.2 eV, it missed the refractive index measured below the gap by 3% on average."}, "notes": ["The onsets share the error of HSE06's gap. In our one test on a magnet of a 4d or 5d metal HSE06's gap was about 2 eV wider than the measured one, and in 44 magnetic insulators of 3d metals it missed by 0.7 eV on average.", "The remaining notes are on the crystal's structure and ground state.", "r²SCAN can choose the wrong magnetic order, or give one to a crystal that really has none."], "caution": "Some of these results are doubtful; see the notes after them.", "structure": {"cell": {"a": 8.683}, "sites": [["La", "4a", 0, 0, 0], ["Pd", "4b", 0.5, 0.5, 0.5], ["F", "24e", 0.2674, 0, 0]], "relaxed_in": "r²SCAN", "starting_structure": "a calculated one from the Alexandria database"}, "values": {"refractive_index_at_long_wavelengths": 1.56, "electronic_permittivity": 2.45, "refractive_index_at_589_nm": 1.67, "abbe_number": null, "onset_of_direct_absorption_at_1_per_μm_eV": 2.37, "onset_above_band_gap_eV": 0.27, "onset_of_direct_absorption_at_10_per_μm_eV": 2.55, "direct_absorption_at_589_nm_per_μm": 0, "efficiency_of_an_ideal_solar_cell_0.5_μm_thick_by_direct_absorption_percent": 10.5}, "ground_state": {"method": "r²SCAN", "program": "dft", "energy_above_hull_meV_per_atom": 149, "magnetic_order": "antiferromagnetic", "kind_of_order_is_decided_in_this_method": false}, "notes_on_the_results": {"notes": ["Every transition is moved up by 1.68 eV, which makes the least direct gap 2.37 eV, as in HSE06. The band gap in HSE06 is 2.11 eV, and without phonons nothing is absorbed between the two.", "The transition across r²SCAN's least direct gap is weak: its Kane energy 2|p|²/m is 0.02 eV, as a mean over polarisations. No transition at that point up to 3.0 eV higher has a mean Kane energy of 1 eV.", "Some polarisation reaches 1 per μm at 2.37 eV, and at 2.56 eV all of them do, a spread of 0.20 eV.", "Up to 9 eV, the mean ε₂, smoothed by 0.1 eV, has peaks of 1.4 at 2.6 eV, 3.2 at 7.0 eV and 2.5 at 7.7 eV.", "The mean index rises by 0.1963 from 656 to 486 nm, for an Abbe number of 3.4, which doesn't count, since the crystal absorbs at or near those wavelengths.", "Sunlight (AM1.5G) offers 12.4 mA/cm² above the band gap of 2.11 eV, of which a film 500 nm thick on a mirror, with no reflection at its front, absorbs 6.4 by direct transitions. With only the radiative loss of a perfect absorber with that gap, a film's efficiency would be 10.5%. That is as uncertain as the absorption near the edge.", "The shift exceeds the gap that it corrects, so the strength of the absorption near the edge is uncertain. Where that absorption is strong, the index is uncertain too, even at long wavelengths. In a magnet one shift for all transitions is crude, and those within an ion's own shell, which colour many such crystals, are missing. Its magnetic order, with its orbitals, has less symmetry than the given structure, and so adds to any difference between polarisations. Domains, or warmth, would average that part out. r²SCAN misplaces the f levels of La, so the transitions from or to them are unreliable.", "The order of its spins splits polarisations that the given structure makes alike, so the spread of the onsets is unsure, and the birefringence may owe something to that order.", "The remaining notes are on the crystal's structure and ground state.", "The magnetic order is undecided, since the lowest states are too close to rank with confidence.", "A distortion to a lower symmetry strains the crystal by up to 1.1% and shifts atoms by up to 0.08 Å, which is averaged out in the structure that is given.", "Without a U, the gap in r²SCAN of a compound with moments on an open d shell can be several times too narrow."]}, "run_times": {"this_property": ["HSE06 single point with band energies (16 atoms, 32 k-points, bands at 2 k-points, spin-polarised): 30 s on 16 vCPUs (Intel Xeon).", "r²SCAN single point with independent-particle optics (16 atoms, 108 k-points, 168 bands, k·p interpolation between the k-points, spin-polarised): 70 s on 16 vCPUs (Intel Xeon).", "r²SCAN single point with independent-particle optics (16 atoms, 108 k-points, 1 k-point for the optics, 57 empty bands, spin-polarised): 25 s on 16 vCPUs (AMD EPYC).", "Together these used 33 vCPU-minutes."]}}